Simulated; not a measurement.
{"material": "amorphous In₅₄Zn₃₉Ga₇ oxide", "family": "amorphous oxide semiconductors", "design": {"base": "In", "second": "Zn", "second_percent": 39, "third": "Ga", "third_percent": 7, "fourth": null, "fourth_percent": 0}, "nominal_atomic_percent": {"Ga": 3.04, "In": 23.43, "O": 56.62, "Zn": 16.92}, "method": "One cell of this glass, which learned potentials quenched from the melt and DFT then relaxed. One cell's values scatter about the glass's. Springs kept the hot anions from pairing. So fast a quench leaves more disorder than a real glass has, and the composition may really crystallise or unmix. VASP then calculated the cells in r²SCAN+rVV10 at one k-point, without spin. A cell counts as relaxed if no force is over 0.15 eV/Å. A learned potential proposes how the ions follow a strain or a field, and directions in which it slides are pinned. That can leave one cell's modulus a fifth too high. The moduli are Voigt's averages, an upper bound. Neighbours are counted within 1.32 times the cation's usual distance to its three nearest anions, and their means are over the cations. The mean bond length averages each kind of bond's median. The formation energy is from the elements' crystals and molecules, whose runs had their own cutoff and k-meshes, with no correction. The electrons' responses are plain r²SCAN's. ε∞ is from our DFT code, by perturbation theory on a 3×3×3 mesh, with the cells as VASP had relaxed them. The ions' part of κ is VASP's, with Born charges from a finite field at one k-point. The spectrum is VASP's, of independent electrons on a 3×3×3 mesh, with the empty bands raised by HSE06's shift. Tauc's line is fitted where α is 30,000 to 200,000 per cm, and no gap is given where it ends well below the cells' lowest transitions. The index is at 633 nm, from our DFT code's ε∞, with that spectrum's dispersion.", "check_against_measurements": {"summary": "Against measurements on dense films and bulk glasses of oxides and oxynitrides, this method's mean error, and its root-mean-square error in a change, were: density 1% low and 5% (45 cases); Young's modulus 18% low and 21% (29 cases); index 1% high and 3% (34 cases); dielectric constant κ 3% low and 37% (76 cases); Tauc gap 13% low and 23% (31 cases, and 1 with no value). Over amorphous materials of all sorts, they were 1% high and 2% for 50 bond lengths, and 1% high and 13% for 53 coordination numbers. No formation energy or thermal conductivity was compared. Those cases had ε∞ from VASP's finite field at one k-point, so the index and κ with our DFT code's ε∞ haven't been compared with measurements.", "properties": {"density": {"bar": "met", "least_change_taken_as_resolved": "12%"}, "Young's modulus": {"bar": "missed, with an error in a change of 21% (23% among films), against a bar of 11% and 64% for predicting no change", "least_change_taken_as_resolved": "26%"}, "refractive index": {"bar": "missed, with an error in a change of 4.1% among films, against a bar of 3.5% and 19% for predicting no change", "least_change_taken_as_resolved": "7%"}, "dielectric constant κ": {"bar": "missed, with an error in a change of 37% (45% among films), against a bar of 15% and 90% for predicting no change", "least_change_taken_as_resolved": "57%"}, "mean bond length": {"bar": "missed, with an error in a change of 2.7% among films, against a bar of 2% and 22% for predicting no change", "least_change_taken_as_resolved": "4%"}, "mean coordination number": {"bar": "missed, with an error in a change of 13% (15% among films), against a bar of 10% and 69% for predicting no change", "least_change_taken_as_resolved": "17%"}}}, "atoms_in_the_cell": {"Ga": 3, "In": 23, "O": 56, "Zn": 17}, "density_g_per_cm3": 6.327, "youngs_modulus_gpa": 101.837, "mean_coordination": 5.0, "mean_bond_length_angstrom": 2.087, "formation_energy_ev_per_atom": -1.696, "static_dielectric_constant": 15.836, "refractive_index": 2.18, "bulk_modulus_gpa": 105.963, "shear_modulus_gpa": 38.004, "electronic_dielectric_constant": 4.425, "hse06_gap_between_levels_at_gamma_ev": 2.117, "failures": [], "structure_from_the_learned_potential": {"cubic_cell_side_angstrom": 10.87, "positions_angstrom": {"Ga": [[7.364, 2.209, 3.341], [9.165, 10.215, 5.697], [6.49, 1.019, 6.234]], "In": [[0.837, 9.835, 7.788], [10.791, 5.578, 2.409], [2.357, 2.644, 1.259], [4.944, 6.237, 9.685], [1.822, 3.794, 4.573], [1.308, 2.087, 7.886], [5.841, 4.828, 4.273], [3.484, 6.294, 6.009], [2.944, 6.147, 1.711], [6.636, 8.052, 5.743], [8.639, 5.808, 0.091], [10.316, 5.945, 5.776], [2.866, 10.052, 10.44], [7.244, 5.691, 7.547], [3.695, 10.043, 6.362], [4.401, 1.598, 9.121], [8.831, 8.101, 3.126], [9.317, 2.803, 5.475], [6.014, 9.55, 8.846], [8.965, 0.502, 8.554], [3.871, 0.767, 3.526], [5.361, 3.933, 1.132], [1.24, 8.5, 4.549]], "O": [[0.503, 2.5, 5.967], [6.978, 6.963, 3.916], [6.208, 7.503, 8.594], [4.063, 10.376, 8.419], [8.387, 7.199, 6.614], [4.311, 2.084, 1.949], [10.436, 4.292, 4.059], [8.856, 6.385, 2.022], [0.346, 1.825, 1.192], [6.943, 0.852, 2.24], [5.009, 10.256, 10.76], [0.161, 0.643, 8.909], [4.007, 7.459, 0.305], [6.468, 5.648, 0.325], [1.025, 6.664, 1.076], [0.714, 3.69, 9.173], [2.673, 10.047, 4.384], [1.543, 5.474, 5.786], [5.953, 2.006, 7.714], [2.761, 1.335, 10.396], [6.914, 2.596, 5.115], [9.158, 1.822, 3.631], [4.871, 9.833, 2.75], [9.034, 4.477, 6.627], [3.236, 6.058, 8.285], [9.407, 7.716, 10.208], [1.468, 8.72, 9.452], [5.757, 5.879, 6.069], [7.718, 10.304, 9.78], [8.833, 2.385, 9.326], [1.682, 9.694, 1.209], [3.961, 4.184, 5.273], [9.856, 4.167, 0.922], [8.399, 4.993, 9.141], [3.433, 4.441, 0.152], [6.845, 3.832, 2.685], [1.997, 0.395, 6.784], [8.555, 0.965, 6.436], [10.757, 10.172, 4.796], [5.729, 4.55, 8.516], [10.753, 6.459, 7.848], [4.813, 5.537, 2.53], [4.529, 8.21, 5.665], [10.506, 7.233, 4.118], [1.892, 8.373, 6.605], [6.595, 10.012, 6.856], [7.067, 8.578, 1.597], [2.07, 1.867, 3.655], [9.654, 9.549, 7.403], [2.717, 7.141, 3.734], [5.819, 2.457, 10.516], [9.807, 9.394, 1.662], [4.909, 0.598, 5.304], [1.854, 4.379, 2.48], [3.217, 2.981, 8.043], [7.945, 9.476, 4.511]], "Zn": [[5.165, 8.741, 1.093], [0.204, 10.837, 1.578], [1.637, 7.121, 8.268], [1.139, 0.775, 4.983], [10.117, 4.624, 8.356], [5.672, 0.93, 0.851], [4.778, 3.635, 6.994], [3.979, 8.533, 3.75], [10.331, 2.749, 10.486], [6.553, 6.596, 2.061], [6.79, 10.03, 3.027], [2.565, 4.434, 9.253], [0.398, 8.305, 0.346], [9.309, 7.774, 8.281], [8.426, 9.172, 0.271], [7.102, 3.195, 9.19], [10.088, 2.913, 2.418]]}}, "structure_relaxed_by_dft": {"cubic_cell_side_angstrom": 10.843, "positions_angstrom": {"Ga": [[7.318, 2.221, 3.353], [9.17, 10.208, 5.658], [6.475, 1.019, 6.245]], "In": [[0.868, 9.836, 7.806], [10.787, 5.535, 2.358], [2.285, 2.465, 1.387], [4.883, 6.206, 9.678], [1.826, 3.793, 4.519], [1.3, 2.106, 7.832], [5.796, 4.77, 4.287], [3.481, 6.278, 6.017], [2.952, 6.189, 1.657], [6.619, 8.042, 5.721], [8.598, 5.798, 0.084], [10.301, 5.949, 5.765], [2.914, 9.858, 10.505], [7.21, 5.681, 7.52], [3.682, 10.003, 6.358], [4.354, 1.519, 9.168], [8.815, 8.055, 3.137], [9.31, 2.815, 5.461], [5.988, 9.506, 8.827], [8.941, 0.499, 8.514], [3.908, 0.76, 3.528], [5.332, 3.967, 1.122], [1.249, 8.486, 4.508]], "O": [[0.525, 2.505, 5.912], [7.012, 6.938, 3.934], [6.164, 7.462, 8.584], [3.996, 10.275, 8.43], [8.365, 7.198, 6.599], [4.329, 2.134, 1.987], [10.43, 4.27, 4.015], [8.855, 6.346, 2.017], [0.266, 1.768, 1.206], [6.955, 0.863, 2.23], [5.057, 10.276, 10.72], [0.163, 0.68, 8.89], [3.935, 7.639, 0.246], [6.445, 5.686, 0.327], [1.024, 6.622, 1.012], [0.714, 3.682, 9.147], [2.683, 10.037, 4.367], [1.548, 5.472, 5.729], [5.916, 1.932, 7.76], [2.767, 1.236, 10.515], [6.846, 2.635, 5.123], [9.111, 1.806, 3.653], [4.891, 9.829, 2.738], [9.008, 4.481, 6.597], [3.221, 6.054, 8.217], [9.376, 7.695, 10.179], [1.431, 8.688, 9.454], [5.719, 5.881, 6.037], [7.713, 10.253, 9.725], [8.796, 2.378, 9.273], [1.666, 9.624, 1.282], [3.932, 4.121, 5.274], [9.822, 4.141, 0.887], [8.365, 4.991, 9.11], [3.597, 4.742, 0.017], [6.83, 3.85, 2.673], [1.999, 0.411, 6.756], [8.525, 0.98, 6.403], [10.735, 10.156, 4.709], [5.714, 4.53, 8.46], [10.723, 6.444, 7.822], [4.788, 5.552, 2.547], [4.513, 8.191, 5.629], [10.497, 7.208, 4.1], [1.876, 8.368, 6.579], [6.559, 9.974, 6.847], [7.08, 8.55, 1.613], [2.074, 1.846, 3.588], [9.664, 9.546, 7.365], [2.697, 7.141, 3.661], [5.776, 2.487, 10.504], [9.766, 9.337, 1.675], [4.888, 0.615, 5.324], [1.903, 4.337, 2.39], [3.207, 2.933, 8.098], [7.926, 9.459, 4.509]], "Zn": [[5.24, 8.733, 1.077], [0.189, 10.768, 1.64], [1.622, 7.111, 8.25], [1.16, 0.76, 4.944], [10.084, 4.618, 8.354], [5.665, 0.966, 0.869], [4.742, 3.573, 7.008], [3.985, 8.512, 3.711], [10.301, 2.697, 10.441], [6.563, 6.549, 2.099], [6.814, 10.02, 3.021], [2.543, 4.436, 9.238], [0.343, 8.274, 0.348], [9.288, 7.774, 8.259], [8.402, 9.157, 0.265], [7.06, 3.182, 9.162], [9.977, 2.897, 2.387]]}}, "run_times": ["r²SCAN response to a field in our DFT code, 4 runs (97 to 99 atoms): 28 to 31 s each on one H100."]}